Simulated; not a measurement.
{"formula": "MnInPaO6", "space_group": "P312", "property": "altermagnetism and spin splitting", "method": {"name": "r²SCAN+U (U = 1.7 eV on Mn)", "program": "dft", "known_error": "Its classing of a given order agreed with a second analysis for all 137 antiferromagnets in our tests, so it is as sure as the calculated order and structure."}, "notes": ["In the calculated order, spins are opposed in all of the Mn–Mn pairs at 4.74 Å and in none at 5.19 Å. The real crystal's pattern can be another.", "The values leave out spin–orbit coupling.", "The remaining notes are on the crystal's structure and ground state.", "Few compounds of Pa have been made, so a missing competing phase is likelier than usual.", "In our tests on oxides, the gap in r²SCAN with a U missed measured ones by 0.5 eV on average, and was about as often too wide as too narrow.", "With spin–orbit coupling a gap in r²SCAN+U is usually too narrow, so it needn't be nearer the real one than the gap without.", "r²SCAN+U can choose the wrong magnetic order, or give one to a crystal that really has none."], "structure": {"cell": {"a": 5.189, "c": 4.745}, "sites": [["Mn", "1a", 0, 0, 0], ["In", "1c", "1/3", "2/3", 0], ["Pa", "1f", "2/3", "1/3", 0.5], ["O", "6l", 0.3067, 0.0069, 0.7691]], "relaxed_in": "r²SCAN+U (U = 1.7 eV on Mn)", "starting_structure": "a calculated one from the Alexandria database"}, "values": {"is_altermagnet": false, "largest_spin_moment_within_a_sphere_μB": 2.66}, "ground_state": {"method": "r²SCAN+U", "program": "dft", "energy_above_hull_meV_per_atom": 69, "magnetic_order": "antiferromagnetic"}, "notes_on_the_results": {"notes": ["It isn't an altermagnet, since a translation takes one spin's atoms to the other's, which makes the two spins' bands the same at every k-point. None of the orders that were searched is one."]}}